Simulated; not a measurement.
{"formula": "Rb5CoO2Se", "space_group": "P4/mmm", "property": "effective masses", "method": {"name": "r²SCAN+rVV10 without spin–orbit coupling or phonons, as the bare bands' conductivity masses, averaged over each edge's carriers at 300 K", "program": "The DFT code and BoltzTraP2 26.3.1", "known_error": "We have no test on magnets or on bands as narrow as its holes', whose masses depend strongly on the functional, and whose real carriers often hop as small polarons."}, "notes": ["A carrier's mass is the harmonic mean over directions.", "The distance to the next band is the least at one k-point, among the states within 0.1 eV of the edge.", "The moments are held in their order, which a real crystal may have lost at 300 K. Another order, even of nearly the same energy, can halve or double a heavy mass.", "Values are capped at 50 mₑ. A heavier mass is only rough, and the interpolation's noise can make it far too light.", "The remaining notes are on the crystal's structure and ground state.", "Without a U, the gap in r²SCAN+rVV10 of a compound with moments on an open d shell can be several times too narrow.", "r²SCAN+rVV10 can choose the wrong magnetic order, or give one to a crystal that really has none."], "caution": "Some of these results are doubtful; see the notes after them.", "values": {"electron_mass_mₑ": 1.0, "electron_masses_by_direction_mₑ": {"in the ab plane": 0.9, "along c": 1.3}, "electron_density_of_states_mass_mₑ": 1.5, "effective_density_of_conduction_states_at_300_K_per_cm3": 4.8e+19, "distance_to_the_next_conduction_band_of_its_spin_eV": 0.0, "hole_mass_mₑ": 24, "hole_masses_by_direction_mₑ": {"in the ab plane": 16, "along c": "over 50"}, "hole_density_of_states_mass_mₑ": 11, "effective_density_of_valence_states_at_300_K_per_cm3": 9.3e+20, "distance_to_the_next_valence_band_of_its_spin_eV": 0.02}, "structure": {"cell": {"a": 5.531, "c": 8.994}, "sites": [["Rb", "1a", 0, 0, 0], ["Rb", "4i", 0, 0.5, 0.2645], ["Co", "1b", 0, 0, 0.5], ["O", "2g", 0, 0, 0.3072], ["Se", "1c", 0.5, 0.5, 0]], "relaxed_in": "r²SCAN+rVV10", "starting_structure": "a calculated one from the Alexandria database"}, "ground_state": {"method": "r²SCAN+rVV10", "program": "dft", "energy_above_hull_meV_per_atom": 0, "magnetic_order": "antiferromagnetic"}, "notes_on_the_results": {"notes": ["Holes: 16.3 mₑ in the ab plane and over 10000 along c, with a harmonic mean of 24.4. Their density-of-states mass, with all bands and valleys, is 11.1 mₑ. At the edge's own wavevector, the next band of its spin lies 0.10 eV lower. Among the states within 0.1 eV of the edge, that vertical distance falls to about 0.02 eV.", "The gap of these bands, 0.65 eV, is well under HSE06's, 2.17, but HSE06 can overstate the gaps of such compounds, so either may be the nearer.", "The magnetic cell is twice as large as the crystal's primitive cell. That folds the bands, so the next band can be the same one, brought from another wavevector."]}, "run_times": {"this_property": ["r²SCAN+rVV10 single point with band energies, 7 runs (18 atoms, 75 k-points, spin-polarised): from 16 s (bands at 10 k-points) to 83 s (bands at 115 k-points) on 16 vCPUs, summing to 4.8 min.", "BoltzTraP2, band interpolation and Boltzmann transport (18 atoms, 8 bands, 221 irreducible k-points): 5 s on 4 vCPUs (AMD EPYC).", "Together these used 76 vCPU-minutes."]}}